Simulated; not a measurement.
{"material": "P4/mmm TiAl(110) on Pm-3m VTc(110)", "family": "joints between two conductors", "design": {"substrate": "VTc", "film": "TiAl", "fit": 1}, "method": "One abrupt interface between two stoichiometric slabs in vacuum, at 0 K, with the film strained to the substrate. Each crystal was relaxed beforehand in r²SCAN+rVV10 in VASP. The learned potential PET-MAD ranked its faces and endings, and with D3 chose the arrangement, and but for a ferromagnet set the film's thinning and inner displacements and each slab's far face, which DFT holds as they are. r²SCAN+rVV10 in our DFT code (PAW, 480 eV, dipole correction) relaxed up to 6 Å on each side of the interface, and the same atoms of each slab alone, for up to three pairs of endings. The values are those of the pair with the highest work of separation less what its two cuts cost in the potential.", "check_against_measurements": {"summary": "The works were compared with published values for 30 pairs. The 6 pairs of solid elements, whose values rest on estimated surface energies, were 0.27 J/m² off (root mean square), but the 24 of a metal on a carbide, nitride or boride, mostly measured as liquid drops and then raised by 28% (the median by which the solid metals' calculated surface energies exceed their liquids' measured surface tensions), were 1.3 J/m² too high on average, and their differences hardly beat predicting none (1.15 against 1.26 J/m²). The work functions of 41 faces, nearly all of elements, were 0.31 eV off, and 0.11 eV too low on average. Works between other compounds, and the distance, are unchecked. About a fifth of the library was added after this comparison: most of its magnets, ordered alloys and semimetals, every crystal of over 24 atoms, and those with Pr, Nd or a noble gas.", "properties": {"work of separation": {"bar": "missed, with an error in a change of 1.18 J/m², against a bar of 0.45 and 1.44 for predicting no change", "least_change_taken_as_resolved": "1.45 J/m²"}, "contact potential": {"bar": "missed, with an error in a change of 0.41 eV, against a bar of 0.30 and 0.82 for predicting no change", "least_change_taken_as_resolved": "0.45 eV"}}}, "warnings": ["Nothing tests whether the two crystals would react, or whether this interface could be grown. Other faces, endings or oxygen contents can give very different values."], "substrate": {"formula": "VTc", "space_group": "Pm-3m", "lattice_lengths_A": [3.003, 3.003, 3.003], "face": "(110)", "cells_in_the_ending": 1, "outer_planes_before_relaxing": "VTc, VTc at 2.1 Å", "bare_work_function_eV": 4.82}, "film": {"formula": "TiAl", "space_group": "P4/mmm", "lattice_lengths_A": [2.806, 2.806, 4.061], "face": "(110)", "cells_in_the_ending": 1, "outer_planes_before_relaxing": "TiAl, TiAl at 2.0 Å", "bare_work_function_eV": 4.09}, "fit": "3 cells of TiAl(110) on 4 of VTc(110), with [001] along [1-10], in 51.0 Å² and 84 atoms; the film is strained by +4.6% and +0.9% in the plane and −2.4% along its normal", "values": {"work_of_separation_J_per_m2": 4.18, "shortest_distance_across_A": 2.32, "contact_potential_eV": -0.74}, "standard_errors": {}, "definitions": {"work_of_separation_J_per_m2": "The energy to part the interface into two relaxed slabs, with the film still strained.", "shortest_distance_across_A": "The shortest distance between an atom of the substrate and one of the film.", "contact_potential_eV": "The film's work function less the substrate's, on the bare faces that join."}, "search": ["the learned potential PET-MAD, with D3's dispersion, relaxed 32 placings, and has a work of separation of 4.51 J/m² for this one", "VTc ends, before relaxing and in one cell of its face, in VTc, VTc at 2.1 Å", "TiAl ends, before relaxing and in one cell of its face, in TiAl, TiAl at 2.0 Å"], "other_endings": [], "bonding": "shortest distance across 2.32 Å (Ti–Tc, the film's atom first); contacts within 1.17 times their covalent radii and 0.7 Å of both atoms' shortest: Ti–Tc 9.8 per nm² at 2.32–2.68 Å, Al–V 11.8 per nm² at 2.52–2.94 Å, Al–Tc 11.8 per nm² at 2.94–2.99 Å, Ti–V 7.8 per nm² at 3.03 Å", "structure": {"cell_A": [[0.0, 4.247, 0.0], [-12.012, 0.0, 0.0], [0.0, 0.0, 35.84]], "symbols": "V Tc V Tc V Tc V Tc V Tc V Tc V Tc V Tc V Tc V Tc V Tc V Tc V Tc V Tc V Tc V Tc V Tc V Tc V Tc V Tc V Tc V Tc V Tc V Tc Ti Al Ti Al Ti Al Ti Al Ti Al Ti Al Ti Al Ti Al Ti Al Ti Al Ti Al Ti Al Ti Al Ti Al Ti Al Ti Al Ti Al Ti Al", "substrate_atoms": 48, "positions_from_the_learned_potential_A": [[-9.0, 2.12, 6.78], [-7.5, 4.24, 6.8], [-9.01, 4.24, 8.81], [-7.51, 2.12, 8.83], [-9.01, 2.12, 10.93], [-7.51, 4.25, 10.92], [-9.04, 0.0, 12.97], [-7.51, 2.12, 12.97], [-9.06, 2.12, 15.01], [-7.51, 4.25, 14.96], [-8.89, 0.0, 17.03], [-7.51, 2.12, 16.92], [-6.0, 2.12, 6.78], [-4.5, 4.24, 6.8], [-6.0, 4.24, 8.81], [-4.5, 2.12, 8.83], [-6.01, 2.12, 10.93], [-4.5, 4.25, 10.92], [-5.98, 4.25, 12.97], [-4.48, 2.12, 13.04], [-5.96, 2.12, 15.01], [-4.5, 0.0, 15.17], [-6.12, 4.25, 17.02], [-4.64, 2.13, 17.36], [-3.0, 2.12, 6.78], [-1.49, 4.24, 6.8], [-3.0, 4.24, 8.81], [-1.5, 2.12, 8.83], [-3.0, 2.12, 10.93], [-1.5, 4.25, 10.92], [-2.98, 0.0, 13.06], [-1.5, 2.12, 13.09], [-2.99, 2.13, 15.23], [-1.5, 0.0, 15.27], [-3.13, 0.01, 17.34], [-1.5, 2.13, 17.47], [-12.01, 2.12, 6.78], [-10.5, 4.24, 6.8], [-12.01, 4.24, 8.81], [-10.51, 2.12, 8.83], [-0.0, 2.12, 10.93], [-10.51, 4.25, 10.92], [-0.02, 0.0, 13.06], [-10.54, 2.12, 13.04], [-0.02, 2.13, 15.23], [-10.52, 0.0, 15.17], [-11.89, 0.0, 17.34], [-10.38, 2.13, 17.36], [-5.51, 2.14, 29.04], [-7.51, 0.01, 29.06], [-3.5, 2.13, 27.14], [-5.51, 0.01, 27.17], [-5.51, 2.14, 25.22], [-3.5, 0.01, 25.23], [-3.53, 2.13, 23.33], [-5.53, 0.01, 23.27], [-5.5, 2.13, 21.35], [-3.48, 0.01, 21.43], [-3.28, 2.13, 19.51], [-5.22, 0.01, 19.4], [-9.51, 2.14, 29.04], [-11.51, 0.01, 29.06], [-7.51, 2.13, 27.14], [-9.51, 0.01, 27.17], [-9.51, 2.14, 25.22], [-7.51, 0.01, 25.23], [-7.51, 2.14, 23.27], [-9.48, 0.01, 23.27], [-9.52, 2.13, 21.35], [-7.51, 0.01, 21.24], [-7.51, 2.14, 19.21], [-9.8, 0.01, 19.4], [-1.5, 2.14, 29.04], [-3.5, 0.01, 29.06], [-11.51, 2.13, 27.14], [-1.5, 0.01, 27.17], [-1.5, 2.14, 25.22], [-11.51, 0.01, 25.23], [-11.48, 2.13, 23.33], [-1.5, 0.01, 23.37], [-1.5, 2.13, 21.55], [-11.54, 0.01, 21.43], [-11.73, 2.13, 19.51], [-1.5, 0.01, 19.48]], "relaxed_positions_A": [[-9.0, 2.12, 6.78], [-7.5, 4.24, 6.8], [-9.01, 4.24, 8.81], [-7.51, 2.12, 8.83], [-9.01, 2.12, 10.93], [-7.51, 4.25, 10.92], [-9.03, -0.0, 13.0], [-7.51, 2.12, 13.0], [-9.06, 2.12, 15.05], [-7.51, 4.25, 15.02], [-8.87, 0.0, 17.1], [-7.51, 2.12, 16.99], [-6.0, 2.12, 6.78], [-4.5, 4.24, 6.8], [-6.0, 4.24, 8.81], [-4.5, 2.12, 8.83], [-6.01, 2.12, 10.93], [-4.5, 4.25, 10.92], [-5.98, 4.25, 13.0], [-4.48, 2.12, 13.06], [-5.95, 2.12, 15.05], [-4.5, 0.0, 15.19], [-6.15, 4.25, 17.1], [-4.65, 2.12, 17.4], [-3.0, 2.12, 6.78], [-1.49, 4.24, 6.8], [-3.0, 4.24, 8.81], [-1.5, 2.12, 8.83], [-3.0, 2.12, 10.93], [-1.5, 4.25, 10.92], [-2.98, -0.0, 13.09], [-1.5, 2.12, 13.1], [-2.99, 2.12, 15.26], [-1.5, 0.0, 15.29], [-3.1, 0.0, 17.35], [-1.5, 2.12, 17.47], [-12.01, 2.12, 6.78], [-10.5, 4.24, 6.8], [-12.01, 4.24, 8.81], [-10.51, 2.12, 8.83], [-0.0, 2.12, 10.93], [-10.51, 4.25, 10.92], [-0.02, -0.0, 13.09], [-10.54, 2.12, 13.06], [-0.01, 2.12, 15.26], [-10.52, 0.0, 15.19], [-11.92, 0.0, 17.35], [-10.37, 2.12, 17.4], [-5.51, 2.13, 29.1], [-7.51, 0.0, 29.13], [-3.5, 2.13, 27.2], [-5.51, 0.0, 27.24], [-5.51, 2.13, 25.29], [-3.5, 0.0, 25.29], [-3.56, 2.13, 23.4], [-5.53, 0.0, 23.32], [-5.46, 2.13, 21.38], [-3.46, 0.0, 21.47], [-3.24, 2.13, 19.51], [-5.18, 0.0, 19.43], [-9.51, 2.13, 29.1], [-11.51, 0.0, 29.13], [-7.51, 2.13, 27.2], [-9.51, 0.0, 27.24], [-9.51, 2.13, 25.29], [-7.51, 0.0, 25.29], [-7.51, 2.13, 23.33], [-9.48, 0.0, 23.32], [-9.55, 2.13, 21.38], [-7.51, 0.0, 21.31], [-7.51, 2.13, 19.32], [-9.84, 0.0, 19.43], [-1.5, 2.13, 29.1], [-3.5, 0.0, 29.13], [-11.51, 2.13, 27.2], [-1.5, 0.0, 27.24], [-1.5, 2.13, 25.29], [-11.51, 0.0, 25.29], [-11.46, 2.13, 23.4], [-1.5, 0.0, 23.43], [-1.5, 2.13, 21.62], [-11.55, 0.0, 21.47], [-11.78, 2.13, 19.51], [-1.5, 0.0, 19.5]], "largest_force_eV_per_A": 0.021}, "run_times": ["structure search with the learned potential PET-MAD and D3 (84 atoms): 117 s on 16 vCPUs (AMD EPYC).", "r²SCAN+rVV10 relaxation of a slab in our DFT code, 3 runs (36 to 84 atoms): 26 to 240 s each on 16 vCPUs (AMD EPYC, Intel Xeon).", "r²SCAN+rVV10 single point of a slab in our DFT code, 3 runs (36 to 84 atoms): 48 to 178 s each on 16 vCPUs (AMD EPYC, Intel Xeon)."]}